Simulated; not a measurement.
{"formula": "BaSrCu2O4", "space_group": "Amm2", "property": "surface energy and band edges", "of": {"face": "(0 0 1)", "terminations": ["O, with Sr at 0.18 Å beneath it as cut", "O, with Ba at 0.19 Å beneath it as cut"]}, "method": {"name": "r²SCAN on a slab, with HSE06 for the band edges that are marked so", "program": "dft", "known_error": "Magnets with a gap are untested, and on ten faces of other crystals ionisation energies were on average 0.8 eV too low in r²SCAN and 0.4 eV off in HSE06, and up to 1.7 and 1.1 too low."}, "notes": ["The slab was started in the crystal's magnetic order, and no other was tried at the face.", "The moments are sizes, for each element's outermost atoms, however deep those lie. Each is within a sphere whose radius is about 0.4 of its atom's shortest bond, so a change in that bond at the face changes the value by that alone.", "The cut breaks 6.6 Ba–O (2.58 Å) and 6.6 Sr–O (2.57 Å) bonds per nm², for the two new faces together.", "The slab's two sides differ, so its energy and stress are their means, and any pair of numbers is in the order of the terminations.", "The slab's atoms weren't shaken in DFT, so any distortion that orders the orbitals at the face may have been missed. In our tests with a U on six faces whose ions have a choice of orbitals, shaking lowered two surface energies, by 12 and 23%.", "The slab is bare and stoichiometric. A learned potential (PET-OMat) chose its cut and starting positions, from which r²SCAN relaxed it, with its middle held. A reconstruction may have been missed.", "The remaining notes are on the crystal's structure and ground state.", "r²SCAN can choose the wrong magnetic order, or give one to a crystal that really has none."], "caution": "The crystal's structure or ground state is in some doubt; see the notes after the results.", "values": {"mean_surface_energy_J_per_m2": 0.59, "ionisation_energy_eV": [3.21, 2.29], "electron_affinity_eV": [2.24, 1.31], "ionisation_energy_hse06_eV": [4.47, 3.39], "electron_affinity_hse06_eV": [1.36, 0.29], "mean_tensile_surface_stress_averaged_over_directions_N_per_m": 1.8, "outer_atoms_move_out_from_slab_middle_A": [{"O": 0.0}, {"O": -0.06}], "moment_within_spheres_of_topmost_atoms_μB": [{"Cu": 0.46}, {"Cu": 0.47}], "their_moment_within_spheres_in_the_crystal_μB": [{"Cu": 0.47}, {"Cu": 0.49}]}, "structure": {"cell": {"a": 3.974, "b": 3.785, "c": 16.406}, "sites": [["Ba", "2a", 0, 0, 0], ["Sr", "2b", 0.5, 0, 0.3319], ["Cu", "2a", 0, 0, 0.7288], ["Cu", "2b", 0.5, 0, 0.6064], ["O", "2a", 0, 0, 0.6151], ["O", "2a", 0, 0, 0.8427], ["O", "2b", 0.5, 0, 0.4887], ["O", "2b", 0.5, 0, 0.7226]], "relaxed_in": "r²SCAN", "starting_structure": "a calculated one from the Open Quantum Materials Database", "slab": {"atoms": 48, "thickness_A": 24.6, "surface_cell": {"a": 5.49, "b": 5.49, "gamma": 92.8}}}, "ground_state": {"method": "r²SCAN", "program": "dft", "energy_above_hull_meV_per_atom": 21, "magnetic_order": "antiferromagnetic"}, "notes_on_the_results": {"notes": ["The remaining notes are on the crystal's structure and ground state.", "Without a U, the gap in r²SCAN of a compound with moments on an open d shell can be several times too narrow."]}, "run_times": {"this_property": ["The learned potential PET-OMat, first guess at the structure, which DFT may not use (16 atoms): 11 s on 4 vCPUs (AMD EPYC).", "The learned potential PET-OMat, screening and relaxations of candidate slabs, 4 runs: from 59 s (at most 96 atoms, 1 face) to 3.6 min (at most 96 atoms, 13 faces) on 16 vCPUs, summing to 7.9 min.", "r²SCAN relaxation in a fixed cell, 8 runs (spin-polarised, cell with vacuum): from 76 s (32 atoms, 25 k-points, 4 steps) to 14 min (128 atoms, 5 k-points, 6 steps) on 16 vCPUs (Intel Xeon), summing to 38 min.", "r²SCAN relaxation in a fixed cell, 2 runs (192 atoms, 5 k-points, spin-polarised, cell with vacuum): 14 min (7 steps) and 14 min (6 steps) on 32 vCPUs (Intel Xeon).", "r²SCAN single point, 19 runs (spin-polarised): from 26 s (32 atoms, 9 k-points, cell with vacuum) to 29 min (192 atoms, 6 k-points, cell with vacuum) on 16 vCPUs, summing to 1.7 h.", "r²SCAN single point with band energies, 6 runs (spin-polarised): from 18 s (16 atoms, 96 k-points, bands at 1 k-point) to 63 min (192 atoms, 6 k-points, bands at 14 k-points, cell with vacuum) on 16 vCPUs, summing to 2.3 h.", "r²SCAN single point with band energies (16 atoms, 36 k-points, bands at 1 k-point, spin-polarised): 42 s on 4 vCPUs (Intel Xeon).", "HSE06 single point with band energies (16 atoms, 36 k-points, bands at 7 k-points, spin-polarised): 1.9 min on 16 vCPUs (Intel Xeon).", "HSE06 single point, 3 runs (spin-polarised, cell with vacuum): from 2.3 min (32 atoms, 9 k-points) to 8.6 min (48 atoms, 6 k-points) on 16 vCPUs (Intel Xeon), summing to 18 min.", "Together these used 98 vCPU-hours.", "These runs were for 5 cuts of its faces together."]}}